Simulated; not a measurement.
{"formula": "Y2ScAgN", "space_group": "P4/mmm", "property": "orbital make-up of the electronic states", "method": {"name": "r²SCAN, with Löwdin's projections of the states", "program": "our DFT code", "known_error": "In our tests on 61 crystals, our DFT code and VASP agreed within 0.05 eV on a centre and 1 point on a share nine times in ten, but another choice of orbitals often changes a share by 10 to 60% of itself, and typically moves a centre by 0.1 eV, or by 0.3 for an early metal's d and 0.7 for a metal's p."}, "notes": ["Our DFT code projects the states on free atoms' orbitals, made orthogonal by Löwdin's method, and our own script averages over energy, so counts and shares are approximate.", "A shell's centre is the mean energy of the middle 80% of its filled states, over all its element's atoms, and its marks are the means around their 10% and 90% points. Its count includes its share of the bonds, so a formally empty shell has one too.", "What a shell has below the lowest energy that is counted, as in the 2s bands of N, O and F, is left out, so its count can be short.", "Energies are from the Fermi level, and states are counted down to −12 eV. A shell may have gaps between its marks, so its centre is a mean and needn't be a level. Weight in a distant band can pull a mark far out, and the centre too.", "Densities of states are of both spins, and are converged to about 5%, except beside narrow peaks and in dips. Those at the Fermi level are averaged over about 0.1 eV, so beside a steep edge they take in its tail.", "The rest of the states lies in shells that aren't named, such as most elements' outer s, or in no orbital, as between the atoms. Most metals' empty p shells aren't projected on, so their neighbours' counts and shares take in part of that weight.", "The d shells of Y and Sc are wide enough to take in part of the neighbours' states, so their weight in the filled states and at the Fermi level can be too high."], "values": {"filled_shells": {"Y 4d": {"electrons_per_atom": 2.0, "centre_eV": -1.98, "lower_mark_eV": -4.9, "upper_mark_eV": -0.3}, "Sc 3d": {"electrons_per_atom": 1.6, "centre_eV": -2.11, "lower_mark_eV": -4.9, "upper_mark_eV": -0.4}, "Ag 4d": {"electrons_per_atom": 9.7, "centre_eV": -4.81, "lower_mark_eV": -5.0, "upper_mark_eV": -4.6}, "N 2p": {"electrons_per_atom": 4.2, "centre_eV": -4.08, "lower_mark_eV": -5.2, "upper_mark_eV": -3.1}}, "states_at_the_fermi_level_per_eV_per_atom": 0.46, "mean_states_per_eV_per_atom_in_ranges_from_the_fermi_level": {"−1.5 to 0 eV": 0.58, "−0.3 to 0 eV": 0.38, "0 to 0.3 eV": 0.7, "0 to 1.5 eV": 0.72}, "shares_at_the_fermi_level_percent": {"Y 4d": 55, "Sc 3d": 21, "Ag 4d": 3, "the rest": 19}, "states_at_the_fermi_level_per_eV_per_atom_of_its_element": {"Y 4d": 0.64, "Sc 3d": 0.5, "Ag 4d": 0.078, "N 2p": 0.011}}, "structure": {"cell": {"a": 4.883, "c": 4.275}, "sites": [["Y", "2e", 0, 0.5, 0.5], ["Sc", "1a", 0, 0, 0], ["Ag", "1c", 0.5, 0.5, 0], ["N", "1b", 0, 0, 0.5]], "relaxed_in": "r²SCAN", "starting_structure": "a calculated one from the Alexandria database"}, "ground_state": {"method": "r²SCAN", "program": "our DFT code", "energy_above_hull_meV_per_atom": 74, "magnetic_order": "none"}, "notes_on_the_results": {"notes": ["Within 1.5 eV of the Fermi level the density of states, per eV and atom and averaged over about 0.1 eV, is highest (1.21) at +0.90 eV. It stays above half of that from +0.68 to +1.13 eV. Within 1.5 eV of the Fermi level it is lowest (0.32) at the lower end of that range."]}, "run_times": {"this_property": ["Our DFT code, r²SCAN single point with density of states (5 atoms, 392 k-points, 2,940-point k-mesh for the density of states): 23 s on 4 vCPUs (AMD EPYC)."]}}